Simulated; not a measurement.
{"series": "Selective deposition: a molecule's loss from a layer of PhNMe₂ [N,N-dimethylaniline] on bare Ru(0001), by each co-reactant", "what_changes": "the co-reactant", "about": "These values are gathered from the members' own records, and the series may have further members that aren't given here. A pair of members is compared in the methods that have both. The methods disagree on it if two put it in opposite orders, each by more than any stated margin, and it's otherwise too close to tell if one is within that margin. Signs are counted likewise. A percentage is null where the mean size is within the margin. Agreement between methods doesn't show that they're right.", "quantities": [{"quantity": "the energy of the fastest reaction's top, from the reactants, in eV", "methods_and_checks": ["Each member is the first loss from one small, full layer, of a molecule from its better-held half (or of the nearest pairs, for a disulfide). A molecule's going back as it came is left out of the losses by heat. Which sorts were searched depends on what lies near those molecules, such as a proton of the face's, so a difference between members may be their packings' doing. A lower path, or another reaction altogether, may exist. Plane-wave PAW DFT on slabs in the DFT code. Learned potentials proposed the structures, r²SCAN+rVV10 converged them, and any other method is a single point on those. Energies have no zero-point terms. The fastest of the searched reactions is taken for each member, by transition-state theory at 250 °C and 10 Pa, so its sort can change along the series. No rate can exceed the gas's collisions with a site. A star marks what is bound to the surface, and an amorphous face is one small patch, whose sites may not be typical. A product can fall back until its by-product leaves, or until a further step uses it up, which is assumed to take a second. An H atom that splits off an arriving molecule on a metal is assumed not to return. This method's transition states missed our check against measurements: r²SCAN+rVV10 put 18 of 19, mostly of small molecules on silicon and metals, lower against the gas than experiments do, and was off by 0.38 eV on average (76% of their mean size, or 3.7 decades in a rate at 250 °C), and rev-vdW-DF2 by 0.30 eV (59%). A second check judged r²SCAN+rVV10's mean errors by pass marks that we fixed beforehand. Its measurements are mostly of small molecules, and its desorptions mostly of weakly bound ones, near 200 K. The 55 free-energy barriers to desorption from metals were 22% off, mostly too high, which passes, but is no better than guessing one value for all (rev-vdW-DF2 was 30% off, mostly too low, and misses). Without Au and Ag r²SCAN+rVV10's error is 32%, which would miss. The 31 on bare oxides and graphite were 18% off, which passes (rev-vdW-DF2 was 29% off, and misses). The 20 prefactors of desorption were 1.5 decades off, mostly too high, which only just passes, but is no better than guessing one value for all. The 16 free-energy barriers to a first reaction on metals were 26% off, mostly too low, which misses (rev-vdW-DF2 was 26% off, mostly too low, and misses). The 14 free-energy barriers to a layer's decomposition on metals were 51% off, mostly too high, which misses, and is no better than guessing one value for all (rev-vdW-DF2 was 50% off, and misses). The worst was four times too high, in a perfect layer that left its fragments no free site, and 3 more layers gave no value. The 10 chances that a precursor reacts at a collision were 4.2 decades off, too high in 8, which misses, and is no better than guessing one value for all (rev-vdW-DF2 was 4.0 decades off, too high in 8, and misses). About half of those references are our estimates from the dose that saturates a face, whereas the calculation is for its best site. The 12 chances that H₂ or CH₄ reacts at a collision with a metal were 1.6 decades off, too high in 12, which passes (rev-vdW-DF2 was 1.0 decades off, too high in 10, and passes). The 43 full layers' densities were 27% off, which misses. On metals the outcome was right for 42 of 43 molecules that react on heating, and 18 of 27 that leave whole, which misses. Another 5 of its slowest cases hadn't ended. No rate was checked for a precursor of Mo, Ru or Hf, on a native oxide, or for any precursor on a layer. These are calculated steps on ideal slabs, and no forecast of whether or where a film grows, even where the methods agree. A rule that we built on such steps called 22 of 50 published cases of selective deposition rightly (44%), where always saying “no selectivity” gets 25."], "members": [{"member": "H₂ [hydrogen]", "note": "C₈H₁₀N* + H₂ → PhNMe₂ + H*. Its saddle is very loose, or another motion's. In r²SCAN+rVV10 its products lie 1.32 eV above that top, which can matter more to its rate. Its cell is the wider one. The layer is crowded, in that its weakest molecule gains 1.3 eV less than a lone one in r²SCAN+rVV10. Any one molecule's loss can relieve that, so a fast loss may only thin the layer.", "r²SCAN+rVV10": 0.34, "rev-vdW-DF2": 0.37, "optB88-vdW": 0.35}, {"member": "H₂O [water]", "note": "C₈H₁₀N* + H₂O → PhNMe₂ + OH*. A stretch of its way has no located saddle, and a higher one may lie there. In r²SCAN+rVV10 its products lie 0.98 eV above that top, which can matter more to its rate. Its cell is the wider one. The layer is crowded, in that its weakest molecule gains 1.3 eV less than a lone one in r²SCAN+rVV10. Any one molecule's loss can relieve that, so a fast loss may only thin the layer.", "r²SCAN+rVV10": 0.51, "rev-vdW-DF2": 0.66, "optB88-vdW": 0.65}], "agreement": {"margin": 0.03, "all methods": {"on_each_member's_sign": {"agree": 2, "disagree": 0}, "on_each_pair's_order": {"agree": 1, "disagree": 0}}, "rev-vdW-DF2 against r²SCAN+rVV10": {"on_each_member's_sign": {"agree": 2, "disagree": 0}, "on_each_pair's_order": {"agree": 1, "disagree": 0}, "mean_difference": 0.09, "mean_absolute_difference_as_percent_of_the_mean_size": 21.2, "mean_absolute_difference_in_changes_between_members_as_percent_of_their_mean_size": 70.6}, "optB88-vdW against r²SCAN+rVV10": {"on_each_member's_sign": {"agree": 2, "disagree": 0}, "on_each_pair's_order": {"agree": 1, "disagree": 0}, "mean_difference": 0.075, "mean_absolute_difference_as_percent_of_the_mean_size": 17.6, "mean_absolute_difference_in_changes_between_members_as_percent_of_their_mean_size": 76.5}}}, {"quantity": "the fastest reaction's barrier from the bound molecule, in eV", "methods_and_checks": ["Each member is the first loss from one small, full layer, of a molecule from its better-held half (or of the nearest pairs, for a disulfide). A molecule's going back as it came is left out of the losses by heat. Which sorts were searched depends on what lies near those molecules, such as a proton of the face's, so a difference between members may be their packings' doing. A lower path, or another reaction altogether, may exist. Plane-wave PAW DFT on slabs in the DFT code. Learned potentials proposed the structures, r²SCAN+rVV10 converged them, and any other method is a single point on those. Energies have no zero-point terms. The fastest of the searched reactions is taken for each member, by transition-state theory at 250 °C and 10 Pa, so its sort can change along the series. No rate can exceed the gas's collisions with a site. A star marks what is bound to the surface, and an amorphous face is one small patch, whose sites may not be typical. A product can fall back until its by-product leaves, or until a further step uses it up, which is assumed to take a second. An H atom that splits off an arriving molecule on a metal is assumed not to return. This method's transition states missed our check against measurements: r²SCAN+rVV10 put 18 of 19, mostly of small molecules on silicon and metals, lower against the gas than experiments do, and was off by 0.38 eV on average (76% of their mean size, or 3.7 decades in a rate at 250 °C), and rev-vdW-DF2 by 0.30 eV (59%). A second check judged r²SCAN+rVV10's mean errors by pass marks that we fixed beforehand. Its measurements are mostly of small molecules, and its desorptions mostly of weakly bound ones, near 200 K. The 55 free-energy barriers to desorption from metals were 22% off, mostly too high, which passes, but is no better than guessing one value for all (rev-vdW-DF2 was 30% off, mostly too low, and misses). Without Au and Ag r²SCAN+rVV10's error is 32%, which would miss. The 31 on bare oxides and graphite were 18% off, which passes (rev-vdW-DF2 was 29% off, and misses). The 20 prefactors of desorption were 1.5 decades off, mostly too high, which only just passes, but is no better than guessing one value for all. The 16 free-energy barriers to a first reaction on metals were 26% off, mostly too low, which misses (rev-vdW-DF2 was 26% off, mostly too low, and misses). The 14 free-energy barriers to a layer's decomposition on metals were 51% off, mostly too high, which misses, and is no better than guessing one value for all (rev-vdW-DF2 was 50% off, and misses). The worst was four times too high, in a perfect layer that left its fragments no free site, and 3 more layers gave no value. The 10 chances that a precursor reacts at a collision were 4.2 decades off, too high in 8, which misses, and is no better than guessing one value for all (rev-vdW-DF2 was 4.0 decades off, too high in 8, and misses). About half of those references are our estimates from the dose that saturates a face, whereas the calculation is for its best site. The 12 chances that H₂ or CH₄ reacts at a collision with a metal were 1.6 decades off, too high in 12, which passes (rev-vdW-DF2 was 1.0 decades off, too high in 10, and passes). The 43 full layers' densities were 27% off, which misses. On metals the outcome was right for 42 of 43 molecules that react on heating, and 18 of 27 that leave whole, which misses. Another 5 of its slowest cases hadn't ended. No rate was checked for a precursor of Mo, Ru or Hf, on a native oxide, or for any precursor on a layer. These are calculated steps on ideal slabs, and no forecast of whether or where a film grows, even where the methods agree. A rule that we built on such steps called 22 of 50 published cases of selective deposition rightly (44%), where always saying “no selectivity” gets 25."], "members": [{"member": "H₂ [hydrogen]", "note": "C₈H₁₀N* + H₂ → PhNMe₂ + H*. Its saddle is very loose, or another motion's. In r²SCAN+rVV10 its products lie 1.32 eV above that top, which can matter more to its rate. Its cell is the wider one. The layer is crowded, in that its weakest molecule gains 1.3 eV less than a lone one in r²SCAN+rVV10. Any one molecule's loss can relieve that, so a fast loss may only thin the layer.", "r²SCAN+rVV10": 0.47, "rev-vdW-DF2": 0.47, "optB88-vdW": 0.47}, {"member": "H₂O [water]", "note": "C₈H₁₀N* + H₂O → PhNMe₂ + OH*. A stretch of its way has no located saddle, and a higher one may lie there. In r²SCAN+rVV10 its products lie 0.98 eV above that top, which can matter more to its rate. Its cell is the wider one. The layer is crowded, in that its weakest molecule gains 1.3 eV less than a lone one in r²SCAN+rVV10. Any one molecule's loss can relieve that, so a fast loss may only thin the layer.", "r²SCAN+rVV10": 0.98, "rev-vdW-DF2": 1.04, "optB88-vdW": 1.07}], "agreement": {"margin": 0.03, "all methods": {"on_each_member's_sign": {"agree": 2, "disagree": 0}, "on_each_pair's_order": {"agree": 1, "disagree": 0}}, "rev-vdW-DF2 against r²SCAN+rVV10": {"on_each_member's_sign": {"agree": 2, "disagree": 0}, "on_each_pair's_order": {"agree": 1, "disagree": 0}, "mean_difference": 0.03, "mean_absolute_difference_as_percent_of_the_mean_size": 4.1, "mean_absolute_difference_in_changes_between_members_as_percent_of_their_mean_size": 11.8}, "optB88-vdW against r²SCAN+rVV10": {"on_each_member's_sign": {"agree": 2, "disagree": 0}, "on_each_pair's_order": {"agree": 1, "disagree": 0}, "mean_difference": 0.045, "mean_absolute_difference_as_percent_of_the_mean_size": 6.2, "mean_absolute_difference_in_changes_between_members_as_percent_of_their_mean_size": 17.6}}}, {"quantity": "the fastest reaction's effective free-energy barrier G at 250 °C and 10 Pa, in eV, such that its rate for a site is (kT/h) exp(−G/kT)", "methods_and_checks": ["Each member is the first loss from one small, full layer, of a molecule from its better-held half (or of the nearest pairs, for a disulfide). A molecule's going back as it came is left out of the losses by heat. Which sorts were searched depends on what lies near those molecules, such as a proton of the face's, so a difference between members may be their packings' doing. A lower path, or another reaction altogether, may exist. Plane-wave PAW DFT on slabs in the DFT code. Learned potentials proposed the structures, r²SCAN+rVV10 converged them, and any other method is a single point on those. Energies have no zero-point terms. The fastest of the searched reactions is taken for each member, by transition-state theory at 250 °C and 10 Pa, so its sort can change along the series. No rate can exceed the gas's collisions with a site. A star marks what is bound to the surface, and an amorphous face is one small patch, whose sites may not be typical. A product can fall back until its by-product leaves, or until a further step uses it up, which is assumed to take a second. An H atom that splits off an arriving molecule on a metal is assumed not to return. This method's transition states missed our check against measurements: r²SCAN+rVV10 put 18 of 19, mostly of small molecules on silicon and metals, lower against the gas than experiments do, and was off by 0.38 eV on average (76% of their mean size, or 3.7 decades in a rate at 250 °C), and rev-vdW-DF2 by 0.30 eV (59%). A second check judged r²SCAN+rVV10's mean errors by pass marks that we fixed beforehand. Its measurements are mostly of small molecules, and its desorptions mostly of weakly bound ones, near 200 K. The 55 free-energy barriers to desorption from metals were 22% off, mostly too high, which passes, but is no better than guessing one value for all (rev-vdW-DF2 was 30% off, mostly too low, and misses). Without Au and Ag r²SCAN+rVV10's error is 32%, which would miss. The 31 on bare oxides and graphite were 18% off, which passes (rev-vdW-DF2 was 29% off, and misses). The 20 prefactors of desorption were 1.5 decades off, mostly too high, which only just passes, but is no better than guessing one value for all. The 16 free-energy barriers to a first reaction on metals were 26% off, mostly too low, which misses (rev-vdW-DF2 was 26% off, mostly too low, and misses). The 14 free-energy barriers to a layer's decomposition on metals were 51% off, mostly too high, which misses, and is no better than guessing one value for all (rev-vdW-DF2 was 50% off, and misses). The worst was four times too high, in a perfect layer that left its fragments no free site, and 3 more layers gave no value. The 10 chances that a precursor reacts at a collision were 4.2 decades off, too high in 8, which misses, and is no better than guessing one value for all (rev-vdW-DF2 was 4.0 decades off, too high in 8, and misses). About half of those references are our estimates from the dose that saturates a face, whereas the calculation is for its best site. The 12 chances that H₂ or CH₄ reacts at a collision with a metal were 1.6 decades off, too high in 12, which passes (rev-vdW-DF2 was 1.0 decades off, too high in 10, and passes). The 43 full layers' densities were 27% off, which misses. On metals the outcome was right for 42 of 43 molecules that react on heating, and 18 of 27 that leave whole, which misses. Another 5 of its slowest cases hadn't ended. No rate was checked for a precursor of Mo, Ru or Hf, on a native oxide, or for any precursor on a layer. These are calculated steps on ideal slabs, and no forecast of whether or where a film grows, even where the methods agree. A rule that we built on such steps called 22 of 50 published cases of selective deposition rightly (44%), where always saying “no selectivity” gets 25."], "members": [{"member": "H₂ [hydrogen]", "note": "C₈H₁₀N* + H₂ → PhNMe₂ + H*. Its saddle is very loose, or another motion's. In r²SCAN+rVV10 its products lie 1.32 eV above that top, which can matter more to its rate. In r²SCAN+rVV10 that rate is 10^-7.6 s⁻¹. Its cell is the wider one. The layer is crowded, in that its weakest molecule gains 1.3 eV less than a lone one in r²SCAN+rVV10. Any one molecule's loss can relieve that, so a fast loss may only thin the layer.", "r²SCAN+rVV10": 2.14, "rev-vdW-DF2": 1.9, "optB88-vdW": 1.77}, {"member": "H₂O [water]", "note": "C₈H₁₀N* + H₂O → PhNMe₂ + OH*. A stretch of its way has no located saddle, and a higher one may lie there. In r²SCAN+rVV10 its products lie 0.98 eV above that top, which can matter more to its rate. In r²SCAN+rVV10 that rate is 10^-6.6 s⁻¹. Its cell is the wider one. The layer is crowded, in that its weakest molecule gains 1.3 eV less than a lone one in r²SCAN+rVV10. Any one molecule's loss can relieve that, so a fast loss may only thin the layer.", "r²SCAN+rVV10": 2.04, "rev-vdW-DF2": 1.95, "optB88-vdW": 1.94}], "agreement": {"margin": 0.05, "all methods": {"on_each_member's_sign": {"agree": 2, "disagree": 0}, "on_each_pair's_order": {"agree": 0, "disagree": 1}}, "rev-vdW-DF2 against r²SCAN+rVV10": {"on_each_member's_sign": {"agree": 2, "disagree": 0}, "on_each_pair's_order": {"agree": 0, "disagree": 0, "too_close_to_tell": 1}, "mean_difference": -0.165, "mean_absolute_difference_as_percent_of_the_mean_size": 7.9, "mean_absolute_difference_in_changes_between_members_as_percent_of_their_mean_size": 150.0}, "optB88-vdW against r²SCAN+rVV10": {"on_each_member's_sign": {"agree": 2, "disagree": 0}, "on_each_pair's_order": {"agree": 0, "disagree": 1}, "mean_difference": -0.235, "mean_absolute_difference_as_percent_of_the_mean_size": 11.2, "mean_absolute_difference_in_changes_between_members_as_percent_of_their_mean_size": 270.0}}}]}